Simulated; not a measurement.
{"formula": "SrFeAgP", "space_group": "P4/nmm", "property": "orbital make-up of the electronic states", "method": {"name": "r²SCAN, with Löwdin's projections of the states", "program": "our DFT code", "known_error": "In our tests on 61 crystals, our DFT code and VASP agreed within 0.05 eV on a centre and 1 point on a share nine times in ten, but another choice of orbitals often changes a share by 10 to 60% of itself, and typically moves a centre by 0.1 eV, or by 0.3 for an early metal's d and 0.7 for a metal's p."}, "notes": ["Our DFT code projects the states on free atoms' orbitals, made orthogonal by Löwdin's method, and our own script averages over energy, so counts and shares are approximate.", "A shell's centre is the mean energy of the middle 80% of its filled states, over all its element's atoms, and its marks are the means around their 10% and 90% points. Its count includes its share of the bonds, so a formally empty shell has one too.", "Energies are from the Fermi level, and states are counted down to −12 eV, or −17 for P 3p. A shell may have gaps between its marks, so its centre is a mean and needn't be a level. Weight in a distant band can pull a mark far out, and the centre too.", "Densities of states are of both spins, and are converged to about 5%, except beside narrow peaks and in dips. Those at the Fermi level are averaged over about 0.1 eV, so beside a steep edge they take in its tail.", "The rest of the states lies in shells that aren't named, such as most elements' outer s, or in no orbital, as between the atoms. Most metals' empty p shells aren't projected on, so their neighbours' counts and shares take in part of that weight.", "The empty d shell of Sr is projected on for the shares, and not for the counts.", "The d shell of Sr is wide enough to take in part of the neighbours' states, so its weight at the Fermi level can be too high.", "The remaining notes are on the crystal's structure and ground state.", "r²SCAN puts the magnetic metals Cr, Fe and Co too low in energy beside many of their compounds, so one that has been made can seem unstable, most of all where that element is among its competing phases.", "In square sheets of Fe in tetrahedra, r²SCAN gives moments that are too large, and often a gap. Real crystals with such sheets are mostly metals, with smaller moments or, as in FeSe and LiFeAs, no magnetic order.", "r²SCAN can give a metal moments that are too large, or that the real one lacks, and can choose the wrong order."], "caution": "The crystal's structure or ground state is in some doubt; see the notes after the results.", "structure": {"origin_choice": 2, "cell": {"a": 3.865, "c": 11.175}, "sites": [["Sr", "2c", 0.25, 0.25, 0.2515], ["Fe", "2a", 0.75, 0.25, 0], ["Ag", "2b", 0.75, 0.25, 0.5], ["P", "2c", 0.25, 0.25, 0.8863]], "relaxed_in": "r²SCAN", "starting_structure": "a calculated one from the Alexandria database"}, "values": {"filled_shells": {"Fe 3d": {"electrons_per_atom": 6.8, "centre_eV": -2.92, "lower_mark_eV": -5.1, "upper_mark_eV": -0.9}, "Ag 4d": {"electrons_per_atom": 9.9, "centre_eV": -4.95, "lower_mark_eV": -5.9, "upper_mark_eV": -4.0}, "P 3p": {"electrons_per_atom": 4.3, "centre_eV": -4.08, "lower_mark_eV": -5.8, "upper_mark_eV": -1.7}}, "states_at_the_fermi_level_per_eV_per_atom": 0.34, "mean_states_per_eV_per_atom_in_ranges_from_the_fermi_level": {"−1.5 to 0 eV": 0.51, "−0.3 to 0 eV": 0.31, "0 to 0.3 eV": 0.48, "0 to 1.5 eV": 0.7}, "shares_at_the_fermi_level_percent": {"Fe 3d": 39, "Sr 4d": 26, "P 3p": 6, "Ag 4d": 2, "the rest": 27}, "states_at_the_fermi_level_per_eV_per_atom_of_its_element": {"Sr 4d": 0.35, "Fe 3d": 0.53, "Ag 4d": 0.021, "P 3p": 0.082}}, "ground_state": {"method": "r²SCAN", "program": "our DFT code", "energy_above_hull_meV_per_atom": 109, "magnetic_order": "antiferromagnetic"}, "notes_on_the_results": {"notes": ["Within 1.5 eV of the Fermi level the density of states, per eV and atom and averaged over about 0.1 eV, is highest (1.10) at +1.10 eV. Within 1.5 eV of the Fermi level it is lowest (0.27) at −0.10 eV.", "The remaining notes are on the crystal's structure and ground state.", "In its magnetic order, a distortion strains the crystal by up to 0.9%, which is averaged out in the structure that is given."]}, "run_times": {"this_property": ["Our DFT code, r²SCAN single point with density of states, 2 runs (16 atoms, 196 k-points, 864-point k-mesh for the density of states, spin-polarised): 73 s to 1.9 min each on 16 vCPUs (AMD EPYC).", "Of these, the runs added for the analysis of the shells (methods run: r²SCAN) used 31 vCPU-minutes.", "Of these, the runs added for the analysis of the Fermi level (methods run: r²SCAN) used 19 vCPU-minutes.", "A calculation may also rest on runs that weren't added for it."]}}